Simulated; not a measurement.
{"formula": "RbBiMgSe3", "space_group": "P2_1/m", "property": "electric field gradients and quadrupole couplings", "method": {"name": "r²SCAN+rVV10", "program": "dft", "known_error": "In our tests on 74 crystals, 83 quadrupole couplings of various elements lay typically 10% from the measured ones, and within 25% four times in five, though small ones can be far off."}, "notes": ["The gradients are for atoms at rest. Vzz is the tensor's principal value of largest size. A coupling is the size of eQVzz/h, for the isotope's tabulated quadrupole moment Q (Stone, IAEA, INDC(NDS)-0833, 2021, and for Bi arXiv:2503.19488). A site's number counts its element's sites in the structure's order. The gradients are calculated with harder PAW data than usual, which can change the gradients at elements other than Bi by about a tenth.", "Spin–orbit coupling is left out, which can move the gradients at and beside Bi. In our tests it moved some heavy elements' by next to nothing, and Bi's in Bi₂Se₃ by over half.", "The remaining notes are on the crystal's structure and ground state.", "Without spin–orbit coupling, the gap in r²SCAN+rVV10 of a compound of Pb, Bi or Po can be far wider than the real one, as it is in PbTe and Bi₂Te₃.", "With spin–orbit coupling a gap in r²SCAN+rVV10 is usually too narrow, so it needn't be nearer the real one than the gap without."], "values": {"sites": {"Rb": {"Vzz_1e21_V_per_m2": -1.38, "asymmetry": 0.56, "isotope": "87Rb", "quadrupole_coupling_size_MHz": 4.47, "highest_NQR_line_MHz": 2.35}, "Bi": {"Vzz_1e21_V_per_m2": -12.8, "asymmetry": 0.17, "Vzz_axis": "towards a neighbouring Se", "isotope": "209Bi", "quadrupole_coupling_size_MHz": 131, "highest_NQR_line_MHz": 21.8}, "Mg": {"Vzz_1e21_V_per_m2": 0.71, "asymmetry": 0.43, "isotope": "25Mg", "quadrupole_coupling_size_MHz": 3.42, "highest_NQR_line_MHz": 0.991}, "Se1": {"Vzz_1e21_V_per_m2": -10.6, "asymmetry": 0.42}, "Se2": {"Vzz_1e21_V_per_m2": 12.7, "asymmetry": 0.08}, "Se3": {"Vzz_1e21_V_per_m2": -3.06, "asymmetry": 0.61}}}, "structure": {"cell": {"a": 9.398, "b": 4.282, "c": 9.947, "beta": 106.53}, "sites": [["Rb", "2e", 0.2004, 0.25, 0.2359], ["Bi", "2e", 0.6654, 0.25, 0.127], ["Mg", "2e", 0.0904, 0.25, 0.6103], ["Se", "2e", 0.1202, 0.25, 0.8731], ["Se", "2e", 0.545, 0.25, 0.8406], ["Se", "2e", 0.8077, 0.25, 0.4736]], "relaxed_in": "r²SCAN+rVV10", "starting_structure": "a calculated one from the Alexandria database"}, "ground_state": {"method": "r²SCAN+rVV10", "program": "dft", "energy_above_hull_meV_per_atom": 34, "magnetic_order": "none"}, "notes_on_the_results": {"notes": ["By Löwdin's projections, Bi's p orbital along the axis of Vzz holds 0.78 electrons, and the two across it 0.76 each on average. These counts move charge from anions to cations, so they compare only between sites with like neighbours, and to about 0.03 electron. In our tests an imbalance of under 0.2 electron followed the gradient poorly."]}, "run_times": {"this_property": ["r²SCAN+rVV10 single point with electric field gradients (12 atoms, 100 k-points, 800 eV cutoff): 42 s on 16 vCPUs (Intel Xeon).", "r²SCAN+rVV10 single point (12 atoms, 100 k-points): 18 s on 16 vCPUs (Intel Xeon).", "Together these used 16 vCPU-minutes."]}}